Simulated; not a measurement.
{"material": "amorphous Ta₂O₅", "defect": "Ga in place of Ta", "method": "These results are calculated by density functional theory, in the hybrid HSE06 unless a key names another functional. The film is modelled by 6 periodic cells, with no surface, which were chosen from 8 for a low energy and a wide gap. First the learned potential PET-MAD-S 1.6 quenched them from the melt at about 70 K/ps, with springs to keep hot anions from pairing. r²SCAN then aged each by keeping whichever of over 100 local disturbances lowered it, and r²SCAN+rVV10 relaxed it to zero stress. Plain r²SCAN then relaxed its atoms once more. Each site is a random Ta atom of a cell. The film only relaxes about the defect, and isn't melted or annealed with it, so an impurity that was there during growth may be bonded otherwise. Our plane-wave PAW DFT code relaxed each charge at fixed volume and spin, first in r²SCAN (500 eV) from distorted starts and from the neighbouring charges' structures, and then in HSE06 (450 eV) from the best of those, at Γ. Spin–orbit coupling and zero-point motion are left out. Charged cells have Kumagai and Oba's correction, and vertical levels that of Gake et al., both in our own code, with the film's dielectric constants from perturbation theory in r²SCAN, at Γ in one to three of its cells.", "known_error": "In our tests, mostly on vacancies, H and main-group guests in oxides and nitrides, a site's thermodynamic level in HSE06 moved by 0.05 eV in VASP at the same structures (root mean square), by 0.2 in a cell four times as large, and by 0.2 with 60% more starts, which moved a mean of six sites by 0.1. Most hardly moved, and a few by 1 eV or more. Those starts moved HSE06's vertical levels by 0.4 eV, and formation energies in both HSE06 and r²SCAN by 0.2, apart from two sites in Si₃N₄. Where we compared them, HSE06's gaps of such cells lay from about 1.5 eV under measured ones (SiO₂ and AlN) to about 1 over (Nb₂O₅), so whether a level near an edge is in a real film's gap isn't settled.", "check_against_measurements": "In HSE06, eleven vertical levels in amorphous oxides were 0.9 eV from measured absorption, photoemission and detrapping energies (root mean square), which misses our bar of 0.6, though an absorption also has the attraction that these leave out. The error in a change was 1.2 eV, against 2.1 for predicting none. HSE06's thermodynamic levels in two silicate glasses failed against redox potentials in melts: under 80% of pairs were in order, and changes were worse than predicting none. A melt compensates each charge and these cells don't, and the errors follow the defect's charge, by about 1 eV for each unit.", "definitions": "A level is the Fermi level at which two relaxed charges are equal in energy, whatever barrier lies between them. A vertical level keeps the atoms of its first charge, and has no attraction between electron and hole. Each method's edges are its own highest filled and lowest empty levels of the same cell with nothing added. They can be tail states, and they and the film's own traps can lie on the miscoordinated atoms that a fast quench leaves. U is the level at which a charge gains an electron less that at which it loses one. It is given only at sites where every carrier is on or beside the defect, and the spin on the Ga changes in both steps with no bond between anions made or broken, so its mean needn't be the difference of the mean levels. A carrier counts as spread if under about half of it lies in a sphere of 15 atoms' volume. So small a cell can't hold a shallow, hydrogen-like state. A state with no unpaired electron is spin-restricted. Each method has its own state of each charge, which is the lowest that it found, except that one with a spread carrier has to be 0.7 eV lower to count, and one with a carrier trapped elsewhere 0.5 eV. Charges that weren't tried can be lower, as the film itself can trap further carriers. A bond is any contact within 0.45 Å of the covalent radii's sum that no third atom bridges at over 80°. Formation energies have the Fermi level at the method's own valence edge, and exchange atoms with α-Ga and bcc Ta. They leave out what the glass itself gained, where undoing the defect shows a gain. If the Ga held all the change, its formal valence would be the charge plus 5. An atom's spin or share is that in its Voronoi cell.", "charges_tried": ["0", "−1", "−2", "−3", "−4"], "site": "2 of 6", "place_angstrom": [6.09, 9.38, 5.7], "bonds_of_the_Ta_that_was_there_in_r2scan": "O at 1.92, O at 1.94, O at 1.96, O at 1.97, O at 2.04, O at 2.15 Å", "the_host_cells_atoms_by_number_of_bonds_in_r2scan": {"O": {"2": 39, "3": 36}, "Ta": {"5": 3, "6": 19, "7": 7, "8": 1}}, "structure_before_relaxing_made_from_the_r2scan_host": {"lattice_angstrom": [[10.972, 0.326, 0.178], [0.326, 10.692, 0.306], [0.178, 0.302, 11.403]], "positions_angstrom": {"O1": [9.12, 1.11, 5.41], "O2": [6.64, 9.66, 9.04], "O3": [6.94, 6.23, 7.43], "O4": [2.41, 11.3, 6.2], "O5": [-0.69, 6.85, 5.86], "O6": [0.71, 10.57, 8.87], "O7": [4.7, 2.61, 10.35], "O8": [5.0, 7.22, 8.99], "O9": [5.05, 10.96, 4.93], "O10": [4.13, 5.21, 5.41], "O11": [1.78, 2.2, 9.85], "O12": [7.24, 2.14, 0.61], "O13": [6.12, 8.64, 3.87], "O14": [2.3, 6.56, 7.61], "O15": [3.1, 6.68, 10.69], "O16": [1.21, -0.17, 0.06], "O17": [9.2, 5.9, 4.28], "O18": [11.85, 8.94, 10.78], "O19": [10.72, 2.73, 11.84], "O20": [6.11, 3.66, 3.48], "O21": [3.36, 7.73, 4.37], "O22": [10.75, 1.38, 3.61], "O23": [0.74, 7.41, 3.54], "O24": [1.09, 4.45, 0.43], "O25": [10.9, 8.22, 8.24], "O26": [6.83, 5.93, 4.72], "O27": [7.34, 10.65, 6.46], "O28": [9.76, 2.86, 9.66], "O29": [2.49, 4.42, 9.53], "O30": [5.36, 8.13, 11.57], "O31": [5.08, 6.54, 2.51], "O32": [4.83, 9.87, 7.11], "O33": [9.37, 0.71, 1.64], "O34": [8.5, 4.32, 6.14], "O35": [7.92, 8.31, 6.05], "O36": [9.06, 9.84, 4.25], "O37": [0.17, 4.16, 8.31], "O38": [1.68, 2.04, 1.8], "O39": [10.62, 2.53, 6.91], "O40": [9.73, 5.13, 11.0], "O41": [7.64, 4.14, 8.94], "O42": [5.32, 7.67, 6.09], "O43": [-1.21, 10.54, 10.7], "O44": [2.3, 7.06, 1.43], "O45": [9.37, 5.84, 7.84], "O46": [1.03, 5.11, 5.94], "O47": [9.27, 8.24, 10.52], "O48": [0.05, 4.51, 2.79], "O49": [8.17, 2.11, 7.61], "O50": [3.13, 0.96, 8.37], "O51": [4.05, 9.06, 2.14], "O52": [7.53, 6.54, 10.31], "O53": [1.52, 9.93, 2.88], "O54": [2.13, 5.14, 3.78], "O55": [3.35, 3.11, 3.4], "O56": [2.87, 3.1, 7.06], "O57": [10.34, 6.9, 1.13], "O58": [4.72, 1.64, 1.7], "O59": [1.23, 2.74, 4.7], "O60": [5.44, 5.37, 10.97], "O61": [3.26, 9.29, 9.56], "O62": [6.61, 10.23, 1.36], "O63": [3.38, 4.55, 1.39], "O64": [5.05, 10.72, 10.9], "O65": [4.38, 2.5, 5.35], "O66": [4.72, 4.62, 8.47], "O67": [7.19, 1.25, 9.94], "O68": [7.52, 7.62, 1.45], "O69": [7.94, 5.13, 1.75], "O70": [11.21, 10.17, 6.13], "O71": [0.66, 6.06, 9.71], "O72": [6.82, 1.14, 3.43], "O73": [8.72, 3.01, 3.49], "O74": [9.09, 10.19, 8.16], "O75": [5.35, 1.66, 7.69], "Ta76": [2.46, 8.34, 2.86], "Ta77": [4.45, 6.31, 12.17], "Ta78": [7.82, 4.61, 3.48], "Ta79": [5.12, 9.08, 9.89], "Ta80": [0.24, 5.82, 4.24], "Ta81": [0.33, 6.09, 7.58], "Ta82": [2.77, 3.79, 5.21], "Ta83": [5.98, 8.61, 1.94], "Ta84": [0.95, 6.64, -0.04], "Ta85": [8.39, 6.34, 6.15], "Ta86": [1.78, 3.88, 2.24], "Ta87": [0.42, 0.71, 1.55], "Ta88": [5.6, 1.16, 0.05], "Ta89": [11.29, 4.23, 10.46], "Ta90": [8.83, 1.56, -0.27], "Ta91": [9.37, 9.85, 6.15], "Ta92": [8.78, 6.74, 11.74], "Ta93": [8.68, 1.03, 3.46], "Ta94": [0.26, 1.14, 5.36], "Ta95": [10.26, 9.46, 9.58], "Ta96": [5.11, 2.06, 3.51], "Ta97": [3.45, 2.87, 8.94], "Ta98": [7.32, 11.47, 8.37], "Ta99": [3.45, 6.04, 8.92], "Ta100": [6.5, 5.53, 9.11], "Ta101": [3.84, 0.93, 6.44], "Ta102": [4.97, 6.63, 4.59], "Ta103": [2.15, 10.82, 9.91], "Ta104": [9.28, 3.69, 7.79], "Ga105": [6.09, 9.38, 5.7]}}, "gap_in_hse06_ev": 4.84, "gap_in_r2scan_ev": 3.73, "levels": [{"charges": "0/−1", "above_valence_edge_in_hse06_ev": 2.21, "below_conduction_edge_in_hse06_ev": 2.64, "above_valence_edge_in_r2scan_ev": 1.22, "notes_on_hse06": ["Here the spin changes on the atoms beside the Ga, and hardly on the Ga itself."]}, {"charges": "−1/−2", "above_valence_edge_in_hse06_ev": 1.05, "below_conduction_edge_in_hse06_ev": 3.8, "above_valence_edge_in_r2scan_ev": 0.32, "notes_on_hse06": ["Here the spin changes on the atoms beside the Ga, and hardly on the Ga itself."]}, {"charges": "−2/−3", "above_valence_edge_in_hse06_ev": 4.6, "below_conduction_edge_in_hse06_ev": 0.24, "above_valence_edge_in_r2scan_ev": 4.05, "notes_on_hse06": ["Here a carrier lies mainly on the film's atoms beyond the defect's first neighbours at charge −3, in a trap that the film has anyway or that the defect made."]}, {"charges": "−3/−4", "above_valence_edge_in_hse06_ev": 3.76, "below_conduction_edge_in_hse06_ev": 1.08, "above_valence_edge_in_r2scan_ev": 2.72, "notes_on_hse06": ["Here a carrier lies mainly on the film's atoms beyond the defect's first neighbours at charge −3, in a trap that the film has anyway or that the defect made."]}, {"charges": "0/−2", "above_valence_edge_in_hse06_ev": 1.63, "below_conduction_edge_in_hse06_ev": 3.22, "above_valence_edge_in_r2scan_ev": 0.77}, {"charges": "−2/−4", "above_valence_edge_in_hse06_ev": 4.18, "below_conduction_edge_in_hse06_ev": 0.66, "above_valence_edge_in_r2scan_ev": 3.38}], "vertical_levels": [{"from_charge": "−1", "to_charge": "−2", "above_valence_edge_in_hse06_ev": 2.8, "below_conduction_edge_in_hse06_ev": 2.05}, {"from_charge": "−4", "to_charge": "−3", "above_valence_edge_in_hse06_ev": 2.01, "below_conduction_edge_in_hse06_ev": 2.83}], "states_in_hse06": [{"charge": "0", "unpaired_electrons": 0, "carriers": "on or beside the defect", "lowest_of_the_charges_tried_at_fermi_levels": "below 1.63 eV", "formation_energy_in_r2scan_ev": 6.9, "bonds_of_the_added_Ga": "O at 1.85, O at 1.87, O at 1.89, O at 1.97, O at 1.98 Å", "new_bonds_between_anions": ["O9–O32 at 1.46 Å"], "other_minima": [{"uncorrected_energy_over_this_in_hse06_ev": 0.41, "unpaired_electrons": 0}, {"uncorrected_energy_over_this_in_hse06_ev": 1.19, "unpaired_electrons": 2, "carriers": "some trapped elsewhere in the film"}], "unpaired_electrons_tried_in_either_method": [0, 2], "starts": {"HSE06": 4, "r²SCAN": 18}, "largest_force_ev_per_angstrom": 0.017, "relaxed_positions_of_atoms_that_moved_over_0.15_angstrom": {"O1": [8.98, 1.19, 5.35], "O2": [6.5, 9.63, 8.93], "O4": [2.23, 11.36, 6.27], "O5": [-0.59, 6.67, 5.91], "O9": [4.7, 10.09, 5.77], "O10": [4.21, 5.05, 5.34], "O14": [2.38, 6.48, 7.5], "O15": [3.18, 6.69, 10.84], "O20": [6.08, 3.95, 3.18], "O22": [10.6, 1.46, 3.6], "O31": [5.23, 6.58, 2.51], "O32": [4.24, 9.71, 7.11], "O35": [8.15, 8.23, 6.05], "O36": [8.94, 9.94, 4.18], "O40": [9.87, 5.29, 10.85], "O44": [2.15, 7.3, 1.45], "O53": [1.58, 10.07, 3.0], "O56": [3.01, 2.99, 7.01], "O58": [4.72, 1.76, 1.58], "O60": [5.57, 5.23, 11.09], "O63": [3.32, 4.75, 1.47], "O65": [4.29, 2.1, 5.07], "O69": [8.09, 5.22, 1.64], "O70": [11.09, 10.24, 6.08], "O71": [1.06, 6.21, 9.59], "O72": [6.63, 1.25, 3.56], "O73": [8.6, 3.08, 3.45], "Ta77": [4.63, 6.29, 12.18], "Ta78": [7.89, 4.76, 3.37], "Ta92": [8.8, 6.86, 11.64], "Ta93": [8.53, 1.1, 3.44], "Ta95": [10.32, 9.48, 9.44], "Ta96": [5.11, 2.4, 3.27], "Ta99": [3.28, 6.02, 9.02], "Ta101": [3.66, 0.92, 6.53], "Ga105": [6.39, 9.06, 5.73]}}, {"charge": "−1", "unpaired_electrons": 1, "carriers": "on or beside the defect", "formation_energy_in_r2scan_ev": 8.12, "correction_included_in_hse06_ev": 0.21, "bonds_of_the_added_Ga": "O at 1.86, O at 1.87, O at 1.91, O at 1.96, O at 2.17 Å", "atoms_with_most_spin": [{"atom": "O32", "spin": 0.82, "from_the_added_atom_angstrom": 2.2, "bonds": "Ta at 2.03, Ga at 2.17, Ta at 2.68 Å"}, {"atom": "O75", "spin": 0.15, "from_the_added_atom_angstrom": 3.5, "bonds": "Ta at 1.89, Ta at 2.04 Å"}], "other_minima": [{"uncorrected_energy_over_this_in_hse06_ev": -0.2, "unpaired_electrons": 1, "carriers": "some trapped elsewhere in the film"}, {"uncorrected_energy_over_this_in_hse06_ev": 0.12, "unpaired_electrons": 1}], "unpaired_electrons_tried_in_either_method": [1], "starts": {"HSE06": 4, "r²SCAN": 12}, "largest_force_ev_per_angstrom": 0.027, "relaxed_positions_of_atoms_that_moved_over_0.15_angstrom": {"O5": [-0.53, 6.56, 5.89], "O9": [4.93, 11.08, 5.02], "O32": [4.82, 10.01, 7.36], "O35": [8.33, 8.18, 6.1], "O42": [5.35, 7.9, 6.07], "O46": [1.24, 5.04, 5.96], "O59": [1.36, 2.69, 4.79], "O65": [4.46, 2.64, 5.36], "O75": [5.41, 1.45, 7.6], "Ta98": [7.39, 11.34, 8.33], "Ta101": [3.77, 1.11, 6.44], "Ta102": [5.04, 6.8, 4.67], "Ga105": [5.98, 9.59, 5.58]}}, {"charge": "−2", "unpaired_electrons": 0, "lowest_of_the_charges_tried_at_fermi_levels": "above 1.63 eV and below 4.18 eV", "formation_energy_in_r2scan_ev": 8.44, "correction_included_in_hse06_ev": 0.56, "bonds_of_the_added_Ga": "O at 1.88, O at 1.91, O at 1.93, O at 1.95, O at 2.00 Å", "unpaired_electrons_tried_in_either_method": [0], "starts": {"HSE06": 2, "r²SCAN": 10}, "largest_force_ev_per_angstrom": 0.037, "relaxed_positions_of_atoms_that_moved_over_0.15_angstrom": {"O1": [9.06, 1.23, 5.33], "O5": [-0.52, 6.56, 5.89], "O9": [4.93, 11.08, 4.88], "O32": [4.74, 10.01, 7.14], "O35": [8.35, 8.21, 6.13], "O42": [5.41, 7.8, 6.08], "O46": [1.25, 5.05, 5.97], "Ta102": [5.05, 6.76, 4.67], "Ga105": [5.87, 9.57, 5.64]}}, {"charge": "−3", "unpaired_electrons": 1, "carriers": "some trapped elsewhere in the film", "formation_energy_in_r2scan_ev": 12.49, "correction_included_in_hse06_ev": 0.88, "bonds_of_the_added_Ga": "O at 1.88, O at 1.91, O at 1.94, O at 1.94, O at 2.00 Å", "atoms_with_most_spin": [{"atom": "Ta99", "spin": 0.61, "from_the_added_atom_angstrom": 5.3, "bonds": "O at 1.83, O at 1.96, O at 2.02, O at 2.03, O at 2.03 Å"}], "other_minima": [{"uncorrected_energy_over_this_in_hse06_ev": 0.32, "unpaired_electrons": 1}], "unpaired_electrons_tried_in_either_method": [1], "starts": {"HSE06": 2, "r²SCAN": 13}, "largest_force_ev_per_angstrom": 0.015, "relaxed_positions_of_atoms_that_moved_over_0.15_angstrom": {"O5": [-0.53, 6.57, 5.87], "O9": [4.92, 11.07, 4.9], "O32": [4.73, 10.0, 7.16], "O35": [8.33, 8.2, 6.14], "O46": [1.22, 5.03, 5.96], "Ta102": [5.04, 6.76, 4.66], "Ga105": [5.87, 9.55, 5.65]}}, {"charge": "−4", "unpaired_electrons": 0, "carriers": "on or beside the defect", "lowest_of_the_charges_tried_at_fermi_levels": "above 4.18 eV", "formation_energy_in_r2scan_ev": 15.21, "correction_included_in_hse06_ev": 1.3, "bonds_of_the_added_Ga": "O at 1.95, O at 1.98, O at 2.04, Ta at 2.70 Å", "other_minima": [{"uncorrected_energy_over_this_in_hse06_ev": 0.73, "unpaired_electrons": 0, "carriers": "some trapped elsewhere in the film"}, {"uncorrected_energy_over_this_in_hse06_ev": 0.99, "unpaired_electrons": 2, "carriers": "some trapped elsewhere in the film"}], "unpaired_electrons_tried_in_either_method": [0, 2], "starts": {"HSE06": 3, "r²SCAN": 32}, "largest_force_ev_per_angstrom": 0.011, "relaxed_positions_of_atoms_that_moved_over_0.15_angstrom": {"O1": [9.12, 1.27, 5.32], "O2": [6.89, 9.7, 9.21], "O5": [-0.42, 6.43, 5.94], "O6": [0.81, 10.42, 8.83], "O8": [5.28, 7.31, 9.1], "O9": [4.95, 11.04, 5.13], "O10": [4.29, 5.21, 5.16], "O11": [1.94, 3.17, 10.03], "O12": [7.14, 2.05, 0.67], "O13": [5.98, 8.38, 3.76], "O14": [1.92, 7.26, 7.71], "O15": [3.11, 6.5, 10.47], "O16": [1.3, -0.01, -0.16], "O18": [11.95, 8.84, 10.71], "O23": [0.79, 7.27, 3.61], "O25": [10.6, 7.99, 8.35], "O26": [6.85, 6.05, 4.84], "O28": [9.61, 2.9, 9.74], "O29": [2.42, 4.99, 8.28], "O31": [5.01, 6.58, 2.19], "O32": [4.81, 10.09, 7.59], "O35": [8.5, 8.23, 6.16], "O37": [0.1, 4.0, 8.38], "O40": [9.56, 5.13, 11.23], "O42": [4.35, 6.99, 6.78], "O46": [1.41, 5.02, 5.95], "O47": [9.3, 8.37, 10.67], "O50": [2.89, 1.19, 8.59], "O53": [1.34, 9.69, 2.56], "O56": [2.99, 2.96, 7.01], "O60": [5.68, 5.3, 11.05], "O61": [3.31, 8.96, 9.35], "O62": [6.33, 10.17, 1.21], "O64": [4.8, 10.75, 10.74], "O65": [4.54, 2.6, 5.4], "O66": [4.72, 4.83, 8.66], "O69": [7.89, 5.32, 1.92], "O71": [0.55, 5.88, 9.77], "Ta77": [4.45, 6.23, 11.97], "Ta79": [5.23, 9.16, 9.78], "Ta80": [0.36, 5.65, 4.29], "Ta81": [0.54, 5.89, 7.67], "Ta82": [3.0, 3.9, 5.17], "Ta83": [5.83, 8.48, 1.91], "Ta85": [8.52, 6.34, 6.23], "Ta89": [11.03, 4.23, 10.55], "Ta91": [9.3, 9.98, 6.17], "Ta92": [8.79, 6.89, 11.81], "Ta97": [3.39, 3.25, 8.92], "Ta99": [3.53, 6.59, 8.41], "Ta101": [3.82, 1.06, 6.54], "Ta102": [5.1, 7.05, 5.01], "Ta103": [2.32, 10.5, 9.82], "Ga105": [5.84, 9.44, 6.03]}}]}